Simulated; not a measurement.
{"formula": "Hf3Al2", "space_group": "P4_2/mnm", "property": "orbital make-up of the electronic states", "method": {"name": "r²SCAN, with Löwdin's projections of the states", "program": "our DFT code", "known_error": "In our tests on 61 crystals, our DFT code and VASP agreed within 0.05 eV on a centre and 1 point on a share nine times in ten, but another choice of orbitals often changes a share by 10 to 60% of itself, and typically moves a centre by 0.1 eV, or by 0.3 for an early metal's d and 0.7 for a metal's p."}, "notes": ["Our DFT code projects the states on free atoms' orbitals, made orthogonal by Löwdin's method, and our own script averages over energy, so counts and shares are approximate.", "A shell's centre is the mean energy of the middle 80% of its filled states, over all its element's atoms, and its marks are the means around their 10% and 90% points. Its count includes its share of the bonds, so a formally empty shell has one too.", "Energies are from the Fermi level, and states are counted down to −17 eV. A shell may have gaps between its marks, so its centre is a mean and needn't be a level. Weight in a distant band can pull a mark far out, and the centre too.", "Densities of states are of both spins, and are converged to about 5%, except beside narrow peaks and in dips. Those at the Fermi level are averaged over about 0.1 eV, so beside a steep edge they take in its tail.", "The rest of the states lies in shells that aren't named, such as most elements' outer s, or in no orbital, as between the atoms. Most metals' empty p shells aren't projected on, so their neighbours' counts and shares take in part of that weight.", "These states are calculated without spin–orbit coupling, which would split Hf 5d."], "values": {"filled_shells": {"Hf 5d": {"electrons_per_atom": 3.1, "centre_eV": -1.49, "lower_mark_eV": -4.4, "upper_mark_eV": -0.2}, "Al 3p": {"electrons_per_atom": 2.4, "centre_eV": -2.58, "lower_mark_eV": -5.9, "upper_mark_eV": -0.7}}, "states_at_the_fermi_level_per_eV_per_atom": 0.92, "mean_states_per_eV_per_atom_in_ranges_from_the_fermi_level": {"−1.5 to 0 eV": 1.01, "−0.3 to 0 eV": 0.99, "0 to 0.3 eV": 0.68, "0 to 1.5 eV": 0.52}, "shares_at_the_fermi_level_percent": {"Hf 5d": 81, "Al 3p": 9, "the rest": 10}, "states_at_the_fermi_level_per_eV_per_atom_of_its_element": {"Hf 5d": 1.25, "Al 3p": 0.21}}, "structure": {"cell": {"a": 7.545, "c": 6.878}, "sites": [["Hf", "4d", 0, 0.5, 0.25], ["Hf", "4f", 0.1545, 0.1545, 0], ["Hf", "4g", 0.2978, 0.7022, 0], ["Al", "8j", 0.3787, 0.3787, 0.2099]], "relaxed_in": "r²SCAN", "starting_structure": "a calculated one from the Materials Project"}, "ground_state": {"method": "r²SCAN", "program": "our DFT code", "energy_above_hull_meV_per_atom": 37, "magnetic_order": "none"}, "notes_on_the_results": {"notes": ["Within 1.5 eV of the Fermi level the density of states, per eV and atom and averaged over about 0.1 eV, is highest (1.25) at −1.00 eV. It stays above half of that from −1.63 to +0.18 eV, which reaches beyond those 1.5 eV. Within 1.5 eV of the Fermi level it is lowest (0.41) at +1.35 eV."]}, "run_times": {"this_property": ["Our DFT code, r²SCAN single point with density of states (20 atoms, 5×5×5 k-mesh, 810-point k-mesh for the density of states): 54 s on 16 vCPUs (AMD EPYC)."]}}